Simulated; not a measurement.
{"material": "A free film of wurtzite (P6₃mc) ZnO with (0001) faces, 3 layers of cations thick, in a 2×2 cell, at its crystal's own lattice, with 2 × (OH⁻ added on the polarisation's positive face and H⁺ added on its negative one) in the cell", "series": ["A free film of wurtzite (P6₃mc) ZnO with (0001) faces, 3 layers of cations thick, in a 2×2 cell, at its crystal's own lattice. What changes is what cancels the polarisation's bound charge.", "A free film of wurtzite (P6₃mc) ZnO with (0001) faces, in a 2×2 cell, at its crystal's own lattice, with 2 × (OH⁻ added on the polarisation's positive face and H⁺ added on its negative one) in the cell. What changes is the thickness."], "method": "Plane-wave PAW DFT in VASP 6.6.1, with static nuclei and a 600 eV cutoff, on a neutral periodic film of Zn12O14H4 with 14 Å of vacuum and a dipole correction. It was cut from the crystal's r²SCAN+rVV10 structure (indexed on a cell of 3.231, 3.231 and 5.200 Å at 90.0°, 90.0° and 120.0°), with a face of 6.461 × 6.461 Å at 60.0°. Energies are on a 3×3 k-mesh. Levels are on a 3×3 one with Γ, which can miss a band's edge, and so are HSE06's energies, as differences from r²SCAN+rVV10's. One-shot HSE06 is HSE06's energy and levels on r²SCAN+rVV10's orbitals, without self-consistency. There is no vibrational energy, substrate or electrode. The learned potential PET-MAD, with an electrostatic term of ours, relaxed 882 arrangements of a face on 1 cut of the crystal, with the inside held, and then 28 whole films. With its steps, r²SCAN+rVV10 relaxed 2 structures, and this is the lowest that keeps the phase. The others ended +0.07 eV from it. No larger cell was searched, and no other phase unless the film fell into it. Its cations were cut only as they can be in the face's smallest cell. Every atom was free, with no symmetry. The other functionals' values are single points on that structure and on its crystal's. By our own marks, a film keeps its phase if at most a twentieth of its middle layers' bonds break, as few are new, and as vectors they lie within 0.28 Å of the crystal's on average. A bond that moves by over 1.2 Å counts as broken.", "known_errors": ["We have no measured energy for this sort of ending.", "The crystals' ionisation energies in HSE06, one-shot or self-consistent, against 9 from photoemission on oxides and GaN: 7% off on average (our mark is 10%), and 3 are too large in size; the changes between them are 71% off (mark 50%), and 24 of 27 go the right way. This missed our marks.", "A search with twice the effort, from another seed, found a lower form, by over 0.02 J/m², in 3 of 34 films with an ending or moved ions that keep their phase. The largest gain was 0.09 J/m², or 8% of their mean surface energy.", "The records give the forms so found, but a film with no such start may have missed as much.", "With hydrogen on the faces, the levels depend on which of several nearly tied arrangements is lowest. In 33 of our first 94 watered films with several forms, those within 0.1 eV of each other differed by over 0.5 eV in the vacuum's step, and by up to 1.9 eV, or 30% of an ionisation energy.", "In PBEsol, Quantum ESPRESSO's energies for each area differ from VASP's by 1.1% on average, in 82 of our bare films.", "On average over the 27 of our bare ZnO films that had both, one-shot HSE06 differs from self-consistent HSE06 by 0.4% in the energy for each area, +0.32 eV (+5.0%) in the ionisation energy and +0.09 eV (+3.4%) in the gap."], "doubts": ["Some of these results are doubtful; see the notes after them."], "thickness_at_the_crystal's_density_nm": 0.78, "r²SCAN+rVV10_phase": "Of the 32 bonds that its middle has as cut, it has broken 0, and it has made 0 new. As vectors they lie 0.16 Å from the crystal's. The coordination there is 4.0. So it keeps its phase.", "energies": {"about": "The film's energy over that of its crystal and the gases, for the area of its two faces, so it's their mean. The cell takes up 2 H2O, as free molecules at 0 K.", "surface_energy_J_per_m2": {"r²SCAN+rVV10": 0.607, "r²SCAN": 0.49, "PBEsol": 0.461, "LDA": 0.482, "one-shot HSE06": 0.445, "HSE06": 0.445, "spread_as_percent_of_the_main_value": 27}, "the_compound's_usual_phase": "wurtzite (P6₃mc)", "the_film's_energy_over_that_phase's_crystal_and_the_gases_meV_per_cation": {"r²SCAN+rVV10": 228.5, "r²SCAN": 184.2, "PBEsol": 173.4, "LDA": 181.3, "one-shot HSE06": 167.4, "HSE06": 167.5}, "energy_of_the_change_from_the_bare_film_eV": {"for": "each pair of charges", "r²SCAN+rVV10": -1.307, "r²SCAN": -1.22, "PBEsol": -1.033, "LDA": -1.05, "one-shot HSE06": -1.058, "HSE06": -1.06, "methods_agree_on_the_sign": "yes"}}, "r²SCAN+rVV10_stress": {"about": "The film's stress beyond its crystal's, as the mean of its two faces. It's positive where a face would shrink, and x is along the cell's first axis.", "surface_stress_N_per_m": {"xx": 0.82, "yy": 0.85, "xy": -0.09}}, "r²SCAN+rVV10_polarisation": {"the_crystal's_bound_charge_by_formal_charges": "1.92 e on each face of the cell (85 μC/cm²), positive on the top", "opposite_charge_of_the_moved_ions_e": 2, "cations'_mean_shift_against_the_anions_along_x_y_and_the_normal_A": {"in_the_crystal": [0.0, 0.0, 0.624], "in_the_film's_middle": [0.002, -0.001, 0.638]}, "about_that_shift": "The film's is the crystal's, plus the mean change in each middle cation's offset from the centre of the 5 anions that are its nearest in the unstrained crystal.", "that_shift_in_the_middle_along_the_crystal's_as_percent_of_it": 102}, "levels_eV": {"the_top's_vacuum_over_the_bottom's": {"r²SCAN+rVV10": -0.83, "r²SCAN": -0.83, "PBEsol": -0.72, "LDA": -0.75, "HSE06": -0.94}, "about_the_edges": "Against the vacuum beside each face. The film's own edges are its last filled and first empty levels, wherever in the film they lie. The crystal's edges are those of the bulk, placed by the mean potential at the middle layers' cations, so they leave out surface states and confinement.", "the_film's_own_edges": {"r²SCAN+rVV10": {"top": {"ionisation_energy": 4.19, "electron_affinity": 2.53}, "bottom": {"ionisation_energy": 5.02, "electron_affinity": 3.36}, "gap": 1.65}, "one-shot HSE06": {"top": {"ionisation_energy": 5.25, "electron_affinity": 2.25}, "bottom": {"ionisation_energy": 6.08, "electron_affinity": 3.08}, "gap": 3.01}, "HSE06": {"top": {"ionisation_energy": 4.93, "electron_affinity": 2.05}, "bottom": {"ionisation_energy": 5.87, "electron_affinity": 2.99}, "gap": 2.88}}, "the_crystal's_edges": {"r²SCAN+rVV10": {"top": {"ionisation_energy": 4.15, "electron_affinity": 2.97}, "bottom": {"ionisation_energy": 4.99, "electron_affinity": 3.8}, "gap": 1.18}, "one-shot HSE06": {"top": {"ionisation_energy": 5.22, "electron_affinity": 2.63}, "bottom": {"ionisation_energy": 6.05, "electron_affinity": 3.47}, "gap": 2.58}, "HSE06": {"top": {"ionisation_energy": 4.92, "electron_affinity": 2.39}, "bottom": {"ionisation_energy": 5.86, "electron_affinity": 3.34}, "gap": 2.52}}}, "r²SCAN+rVV10_structure": {"about": "Coordinations are Hoppe's effective ones, with their weighted bond lengths. An anion's charge is Bader's, with its hydrogens'. A face's anions are those down to 1.2 Å under its outer layer of cations.", "space_group_within_0.05_A": "P1", "its_cut_leaves_two_like_faces": false, "the_crystal": {"coordination": 4.0, "bond_A": 1.969, "bader_charge_e": 1.27, "anions": ["8 O on 4 cations at 1.97 Å, -1.27 e"]}, "layers_of_cations_from_the_top": {"coordination": [4.3, 4.0, 3.8], "bond_A": [2.029, 1.975, 1.957], "bader_charge_e": [1.29, 1.27, 1.26]}, "spacings_between_them_A": [2.621, 2.607], "their_changes_from_the_crystal's_percent": [0.8, 0.3], "each_face's_anions_and_any_foreign_ones_inside": {"top": ["4 O on 4 cations at 1.98 Å, -1.26 e", "2 OH on 3 cations at 2.17 Å, -0.69 e"], "bottom": ["2 O on 3 cations at 1.90 Å, -1.25 e", "2 OH on 3 cations at 2.05 Å, -0.65 e"]}, "cell_A": [[6.461, 0.0, 0.0], [3.231, 5.596, 0.0], [0.0, 0.0, 23.0]], "fractional_positions": {"H": "0.5248 0.4434 0.6965; 0.0286 0.4432 0.6964; 0.8157 0.3571 0.3044; 0.8314 0.8287 0.3035", "O": "0.5152 0.4669 0.6551; 0.0170 0.4667 0.6550; 0.8282 0.8438 0.5799; 0.3292 0.8436 0.5797; 0.8331 0.3331 0.5644; 0.3328 0.3343 0.5633; 0.6624 0.6786 0.4607; 0.1586 0.6820 0.4601; 0.6705 0.1618 0.4562; 0.1671 0.1623 0.4561; 0.3213 0.3468 0.3473; 0.8254 0.3447 0.3462; 0.8292 0.8375 0.3454; 0.3292 0.8376 0.3432", "Zn": "0.6789 0.6427 0.6061; 0.1792 0.6428 0.6058; 0.6551 0.1872 0.5944; 0.1575 0.1869 0.5943; 0.8329 0.8388 0.4927; 0.3282 0.8405 0.4922; 0.8338 0.3355 0.4807; 0.3279 0.3394 0.4791; 0.6364 0.6905 0.3767; 0.1809 0.6696 0.3732; 0.6420 0.1808 0.3720; 0.1839 0.1584 0.3694"}}, "notes_on_the_results": {"doubts": ["The bare film leaves this phase, so the energy of the change from it includes that, and is only rough. "]}, "run_times": ["a crystal's r²SCAN+rVV10 relaxation in VASP, with steps from PET-MAD, 4 runs (2 to 4 atoms): 198 to 322 s each on 8 vCPUs (AMD EPYC).", "a search of the faces with the learned potential PET-MAD, 5 runs (6 to 30 atoms): 56 to 321 s each on 16 vCPUs (AMD EPYC).", "a film's r²SCAN+rVV10 relaxation in VASP, with steps from PET-MAD, 2 runs (30 atoms): 695 to 882 s each on 16 vCPUs (AMD EPYC).", "relaxations with the learned potential PET-MAD, 2 runs (6 to 30 atoms): 25 to 28 s each on 8 vCPUs (AMD EPYC, Intel Xeon).", "a film's single points in VASP, in r²SCAN+rVV10, r²SCAN, PBEsol and the LDA, with Bader's charges by critic2 (30 atoms): 745 s on 16 vCPUs (AMD EPYC).", "a film's one-shot HSE06 single point in VASP, after one in r²SCAN+rVV10 (30 atoms): 404 s on 16 vCPUs (Intel Xeon).", "a film's HSE06 single point in VASP, after one in r²SCAN+rVV10 (30 atoms): 2,890 s on 32 vCPUs (AMD EPYC).", "a crystal's single points in VASP, in r²SCAN+rVV10, r²SCAN, PBEsol and the LDA, with Bader's charges by critic2 (16 atoms): 358 s on 16 vCPUs (Intel Xeon).", "a crystal's one-shot HSE06 single point in VASP, after one in r²SCAN+rVV10 (16 atoms): 521 s on 16 vCPUs (AMD EPYC).", "a crystal's HSE06 single point in VASP, after one in r²SCAN+rVV10, 3 runs (4 to 16 atoms): 1,230 to 3,818 s each on 32 vCPUs (AMD EPYC, Intel Xeon).", "a crystal's single points in VASP, in r²SCAN+rVV10, r²SCAN, PBEsol and the LDA, with Bader's charges by critic2, 2 runs (4 atoms): 164 to 258 s each on 8 vCPUs (AMD EPYC).", "a crystal's one-shot HSE06 single point in VASP, after one in r²SCAN+rVV10, 2 runs (4 atoms): 316 to 370 s each on 8 vCPUs (AMD EPYC).", "a film's r²SCAN+rVV10 relaxation in VASP, with steps from PET-MAD, 4 runs (6 atoms): 143 to 1,044 s each on 8 vCPUs (AMD EPYC, Intel Xeon).", "a film's single points in VASP, in r²SCAN+rVV10, r²SCAN, PBEsol and the LDA, with Bader's charges by critic2 (6 atoms): 260 s on 8 vCPUs (AMD EPYC).", "a film's one-shot HSE06 single point in VASP, after one in r²SCAN+rVV10 (6 atoms): 171 s on 8 vCPUs (Intel Xeon).", "a film's HSE06 single point in VASP, after one in r²SCAN+rVV10 (6 atoms): 807 s on 16 vCPUs (AMD EPYC).", "a crystal's r²SCAN+rVV10 relaxation in VASP, with steps from PET-MAD (8 atoms): 727 s on 16 vCPUs (AMD EPYC).", "a molecule's r²SCAN+rVV10 relaxation in VASP, and its single points in the other functionals (3 atoms): 457 s on 16 vCPUs (AMD EPYC)."]}